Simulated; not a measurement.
{"formula": "Ag3InTiS4", "space_group": "P-43m", "property": "orbital make-up of the electronic states", "method": {"name": "r²SCAN+rVV10, with Löwdin's projections of the states", "program": "our DFT code", "known_error": "In our tests on 61 crystals, our DFT code and VASP agreed within 0.05 eV on a centre and 1 point on a share nine times in ten, but another choice of orbitals often changes a share by 10 to 60% of itself, and typically moves a centre by 0.1 eV, or by 0.3 for an early metal's d and 0.7 for a metal's p."}, "notes": ["Our DFT code projects the states on free atoms' orbitals, made orthogonal by Löwdin's method, and our own script averages over energy, so counts and shares are approximate.", "A shell's centre is the mean energy of the middle 80% of its filled states, over all its element's atoms, and its marks are the means around their 10% and 90% points. Its count includes its share of the bonds, so a formally empty shell has one too.", "Energies are from the valence-band top, and states are counted down to −12 eV, or −17 for In 5s, In 5p, Ti 3d and S 3p. A shell may have gaps between its marks, so its centre is a mean and needn't be a level. Weight in a distant band can pull a mark far out, and the centre too.", "The shares of the highest filled and the lowest empty state are means over any states that are degenerate with them. Those within 0.3 eV can differ, since a flatter band nearby can outweigh that state.", "The rest of the states lies in shells that aren't named, such as most elements' outer s, or in no orbital, as between the atoms. Most metals' empty p shells aren't projected on, so their neighbours' counts and shares take in part of that weight.", "These states are calculated without spin–orbit coupling, which would split In 5p.", "The remaining notes are on the crystal's structure and ground state.", "r²SCAN+rVV10 puts Cu's and Ag's filled d levels too high, so such a compound's gap is typically 0.6 to 1.1 eV too narrow, and can close."], "values": {"filled_shells": {"Ag 4d": {"electrons_per_atom": 9.8, "centre_eV": -3.57, "lower_mark_eV": -4.9, "upper_mark_eV": -1.7}, "In 5s": {"electrons_per_atom": 1.8, "centre_eV": -2.75, "lower_mark_eV": -5.5, "upper_mark_eV": -0.5}, "In 5p": {"electrons_per_atom": 0.9, "centre_eV": null, "lower_mark_eV": null, "upper_mark_eV": -1.6}, "Ti 3d": {"electrons_per_atom": 2.8, "centre_eV": -2.65, "lower_mark_eV": null, "upper_mark_eV": -0.6}, "S 3p": {"electrons_per_atom": 4.8, "centre_eV": -3.14, "lower_mark_eV": -5.0, "upper_mark_eV": -0.6}}, "shares_within_0.3_eV_of_the_valence_band_top_percent": {"S 3p": 67, "Ag 4d": 30, "In 5p": 1, "the rest": 3}, "shares_within_0.3_eV_of_the_conduction_band_bottom_percent": {"Ti 3d": 58, "In 5p": 18, "S 3p": 7, "Ag 4d": 4, "the rest": 13}, "shares_of_the_highest_filled_state_percent": {"S 3p": 68, "Ag 4d": 30, "the rest": 2}, "shares_of_the_lowest_empty_state_percent": {"Ti 3d": 53, "In 5p": 22, "Ag 4d": 4, "S 3p": 4, "the rest": 18}}, "structure": {"cell": {"a": 6.078}, "sites": [["Ag", "3c", 0, 0.5, 0.5], ["In", "1a", 0, 0, 0], ["Ti", "1b", 0.5, 0.5, 0.5], ["S", "4e", 0.2812, 0.2812, 0.2812]], "relaxed_in": "r²SCAN+rVV10", "starting_structure": "a calculated one from the Open Quantum Materials Database"}, "ground_state": {"method": "r²SCAN+rVV10", "program": "our DFT code", "energy_above_hull_meV_per_atom": 172, "magnetic_order": "none"}, "notes_on_the_results": {"notes": ["Part of In 5p lies far down, among the s bands, which pull its lower mark down to −12.9 eV, and can pull its centre too, which comes out at −4.78 eV, so neither is given as a value.", "Part of Ti 3d lies far down, among the s bands, which pull its lower mark down to −7.1 eV, so that isn't given as a value."]}, "run_times": {"this_property": ["Our DFT code, r²SCAN+rVV10 single point with density of states (9 atoms, 4×4×4 k-mesh, 9×9×9 k-mesh for the density of states): 10 s on 16 vCPUs (AMD EPYC)."]}}